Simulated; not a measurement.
{"formula": "GaAs", "crystal": "GaAs", "space_group": "F-43m", "property": "the lattice thermal conductivity of a pure crystal", "method": {"programs": "VASP 6.6.1 for the forces, phono3py 4.13 for three-phonon scattering and the Boltzmann equation, FourPhonon 1.3 for four-phonon scattering, and our own scripts for the sum over the three lowest branches, isotope scattering (by Tamura's formula), relaxations and force constants", "steps": ["The pure crystal was relaxed in each method, at 0 K and with no thermal expansion. HSE06's was relaxed in r²SCAN with the hybrid's change in the forces and stress added, as found in a supercell of 64 atoms.", "Its harmonic force constants come from moving each atom by ±0.02 Å, in r²SCAN in a supercell of 216 atoms. HSE06's and PBEsol's are those, plus the method's own difference from r²SCAN in 64 atoms. Each supercell has one k-point, away from Γ, and a cutoff of 420 eV. The host's Ga has its d shell in the PAW core. The dipoles' long-range part has VASP's Born charges in PBEsol, and the electronic permittivity in r²SCAN from our DFT code. It's multiplied by 1.01 in HSE06 and 0.88 in PBEsol, as fitted to their distant force constants.", "Its third- and fourth-order constants were fitted to the forces in small, randomly shaken supercells, in r²SCAN and in PBEsol. HSE06 has no fit of its own. It takes r²SCAN's, with the third order multiplied by 1.03, the ratio of the two methods' cubic forces in one shaken supercell.", "The conductivity is the lattice's alone, with three-phonon, four-phonon and natural isotope scattering, and is a mean over directions unless one is named. Relaxation times were summed over a mesh of 29,791 wavevectors, except in the three lowest branches, which our own script summed over 6,000 distinct ones that crowd towards Γ. There the three- and four-phonon rates are interpolated, with the three-phonon ones near Γ calculated on meshes two and four times as fine. For longer waves than were calculated, both are taken to fall as the square of the frequency. What the full solution of the Boltzmann equation adds to the relaxation times' result was taken from a mesh of 9,261 wavevectors, and the tunnelling between branches was added."], "known_error": "Against measurements on 12 pure diamond, zincblende and wurtzite crystals at 300 K, the conductivity is typically off by 6% in r²SCAN, 7% in HSE06 and 8% in PBEsol, and ten are within 20% in every method. CdTe and ZnTe are 22 to 64% too high, though those samples conduct about a quarter less than handbooks give. No oxide, and no other structure, was among them. "}, "results": {"r²SCAN": {"mean_conductivity_W_per_m_K": {"200 K": 70.5, "300 K": 43.2, "400 K": 30.7, "600 K": 19.0}, "at_300_K_W_per_m_K": {"with no isotope scattering": 44.2, "with boundaries that limit free paths to 20 nm": 7.19, "with boundaries that limit free paths to 100 nm": 16.6, "with boundaries that limit free paths to 1000 nm": 31.2}, "below_which_10_50_and_90_percent_of_the_heat_is_carried_by_relaxation_times_at_300_K": {"frequency_THz": [0.39, 1.8, 3.9], "free_path_nm": [25, 190, 3200]}, "highest_phonon_THz": 8.66, "the_three_speeds_of_sound_averaged_over_directions_km_per_s": [2.83, 3.19, 5.1]}, "HSE06": {"mean_conductivity_W_per_m_K": {"200 K": 76.5, "300 K": 46.9, "400 K": 33.4, "600 K": 20.8}, "at_300_K_W_per_m_K": {"with no isotope scattering": 48.1, "with boundaries that limit free paths to 20 nm": 7.42, "with boundaries that limit free paths to 100 nm": 17.3, "with boundaries that limit free paths to 1000 nm": 33.3}, "below_which_10_50_and_90_percent_of_the_heat_is_carried_by_relaxation_times_at_300_K": {"frequency_THz": [0.41, 1.8, 3.9], "free_path_nm": [26, 220, 3500]}, "highest_phonon_THz": 8.83, "the_three_speeds_of_sound_averaged_over_directions_km_per_s": [2.88, 3.23, 5.16]}, "PBEsol": {"mean_conductivity_W_per_m_K": {"200 K": 61.0, "300 K": 36.9, "400 K": 26.2, "600 K": 16.1}, "at_300_K_W_per_m_K": {"with no isotope scattering": 37.7, "with boundaries that limit free paths to 20 nm": 6.14, "with boundaries that limit free paths to 100 nm": 13.6, "with boundaries that limit free paths to 1000 nm": 25.8}, "below_which_10_50_and_90_percent_of_the_heat_is_carried_by_relaxation_times_at_300_K": {"frequency_THz": [0.31, 1.6, 3.6], "free_path_nm": [21, 250, 4900]}, "highest_phonon_THz": 8.51, "the_three_speeds_of_sound_averaged_over_directions_km_per_s": [2.64, 3.01, 4.92]}}, "agreement": "Beside r²SCAN's mean conductivity at 300 K, HSE06's is 8.7% higher and PBEsol's is 14% lower. Both take part of their force constants from r²SCAN, so the three aren't independent.", "structure": {"cell_in_Å": {"r²SCAN": {"a": 5.672}, "HSE06": {"a": 5.667}, "PBEsol": {"a": 5.683}}, "sites_in_r²SCAN": [["Ga", "4a", 0.0, 0.0, 0.0], ["As", "4c", 0.25, 0.25, 0.25]], "starting_structure": "a measured one from the Crystallography Open Database"}, "run_times": ["r²SCAN relaxation of the host in VASP (2 atoms): 73 s on 16 vCPUs (AMD EPYC).", "r²SCAN single point of the host's supercell in VASP, 10 runs (64 to 216 atoms): 38 to 397 s each on 32 vCPUs (AMD EPYC, Intel Xeon).", "r²SCAN force constants of the host in VASP, 2 runs (216 atoms): 1,411 to 1,464 s each on 32 vCPUs (AMD EPYC).", "the choice of shaken supercells: 1 s on 4 vCPUs (AMD EPYC).", "r²SCAN forces in a shaken supercell of the host in VASP, 38 runs (16 to 32 atoms): 46 to 378 s each on 16 vCPUs (AMD EPYC, Intel Xeon).", "PBEsol relaxation of the host in VASP (2 atoms): 31 s on 16 vCPUs (Intel Xeon).", "PBEsol Born charges of the host in VASP (2 atoms): 123 s on 32 vCPUs (AMD EPYC).", "the fit of the host's anharmonic force constants, 2 runs: 12 s each on 16 vCPUs (AMD EPYC).", "three-phonon and isotope scattering in phono3py, 3 runs: 470 to 625 s each on 16 vCPUs (AMD EPYC).", "four-phonon scattering in FourPhonon, 12 runs: 16 to 27 s each on 16 vCPUs (AMD EPYC).", "three-phonon scattering near Γ, on finer meshes, in phono3py, 9 runs: 70 to 193 s each on 16 vCPUs (AMD EPYC, Intel Xeon).", "the pure crystal's Boltzmann equation in phono3py, 3 runs: 144 to 151 s each on 16 vCPUs (Intel Xeon).", "HSE06 single point of the host's supercell in VASP, 7 runs (64 atoms): 133 to 237 s each on 32 vCPUs (AMD EPYC).", "r²SCAN relaxation of the host, with the hybrid's change in its forces and stress added, in VASP, 2 runs (2 atoms): 40 to 89 s each on 16 vCPUs (AMD EPYC).", "HSE06 force constants of the host in VASP, 2 runs (64 atoms): 411 to 556 s each on 32 vCPUs (AMD EPYC).", "r²SCAN force constants of the host in VASP, 2 runs (64 atoms): 257 to 378 s each on 16 vCPUs (AMD EPYC).", "PBEsol single point of the host's supercell in VASP, 3 runs (64 atoms): 20 to 30 s each on 32 vCPUs (AMD EPYC, Intel Xeon).", "PBEsol force constants of the host in VASP, 2 runs (64 atoms): 88 to 94 s each on 16 vCPUs (AMD EPYC, Intel Xeon).", "PBEsol forces in a shaken supercell of the host in VASP, 38 runs (16 to 32 atoms): 31 to 147 s each on 16 vCPUs (AMD EPYC, Intel Xeon)."]}